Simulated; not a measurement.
{"formula": "WMoTeSe2S", "space_group": "P3m1", "property": "relaxed structure and formation energy", "method": {"name": "r²SCAN+rVV10", "program": "our DFT code", "known_error": "On layered crystals in our tests, it missed measured formation enthalpies by 0.08 eV per atom and volumes by 1.9% on average. Its competing phases and elements may have used any of our builds. Put on one zero, their energies agreed within 0.13 meV per atom in nine of ten, but about one magnetic run in fifty ended in another state."}, "notes": ["A learned potential took the relaxation's first steps, and DFT finished it. No distortion of lower symmetry was looked for, except any that an order of spins or orbitals brings, so the crystal may be unstable against one.", "The values with spin–orbit coupling rest on a further run, with no atom moved. All the others leave it out. In our tests on six compounds, our DFT code and VASP differed by 0.01 eV per atom on average in the coupling's effect on the formation energy.", "The hull is built from a list of measured and predicted phases of these elements, in the same method. Most of those were relaxed by a learned potential and then loosely by DFT, which in a few left the potential's cell as it was.", "In our tests the cohesive energies of 22 transition metals missed by 0.4 eV per atom on average, and a compound carries its elements' errors in proportion.", "A label such as W1 counts that element's sites, in the structure's order."], "caution": "Some of these results are doubtful; see the notes after them.", "values": {"formation_energy_eV_per_atom": -0.568, "energy_above_hull_meV_per_atom": 80, "cohesive_energy_eV_per_atom": 4.8, "band_gap_eV": 0.0, "states_at_fermi_level_per_eV_per_atom": 0.06, "unenhanced_sommerfeld_coefficient_mJ_per_K2_per_mol_of_atoms": 0.15, "density_g_per_cm3": 7.83, "volume_Å3_per_atom": 21.1, "magnetic_order": "none", "formation_energy_with_spin_orbit_eV_per_atom": -0.554, "band_gap_with_spin_orbit_eV": 0.0, "states_at_fermi_level_with_spin_orbit_per_eV_per_atom": 0.08, "dimensions_of_bonding": 2, "is_polar": true, "nearest_neighbours_Å": {"Mo–S": 2.44, "Mo–Se": 2.53, "W–Se": 2.54, "W–Te": 2.69}, "neighbours": {"W1": "6 Se at 2.54 Å and 6 W at 3.32 Å [WSe₆ trigonal prism]", "W2": "6 Te at 2.69 Å and 6 W at 3.32 Å [WTe₆ trigonal prism]", "Mo1": "6 S at 2.44 Å and 6 Mo at 3.32 Å [MoS₆ trigonal prism]", "Mo2": "6 Se at 2.53 Å and 6 Mo at 3.32 Å [MoSe₆ trigonal prism]", "Te1 and Te2": "3 W at 2.69 Å", "Se1 and Se2": "3 Mo at 2.53 Å", "Se3 and Se4": "3 W at 2.54 Å", "S1 and S2": "3 Mo at 2.44 Å"}, "lowest_mixture_of_other_formulas": [{"formula": "WMoSe4", "space_group": "P-6m2", "share_of_atoms": 0.5, "formation_energy_eV_per_atom": -0.685, "structure_is_from": "the Materials Project"}, {"formula": "MoTe2", "space_group": "P6_3/mmc", "share_of_atoms": 0.25, "formation_energy_eV_per_atom": -0.306, "structure_is_from": "the Materials Project"}, {"formula": "WS2", "space_group": "P6_3/mmc", "share_of_atoms": 0.25, "formation_energy_eV_per_atom": -0.916, "structure_is_from": "the Materials Project"}], "energy_above_that_mixture_meV_per_atom": 80}, "structure": {"cell": {"a": 3.324, "c": 26.468}, "sites": [["W", "1a", 0, 0, 0], ["W", "1b", "1/3", "2/3", 0.2622], ["Mo", "1a", 0, 0, 0.5145], ["Mo", "1b", "1/3", "2/3", 0.7528], ["Te", "1a", 0, 0, 0.1908], ["Te", "1a", 0, 0, 0.3337], ["Se", "1a", 0, 0, 0.6905], ["Se", "1a", 0, 0, 0.8152], ["Se", "1b", "1/3", "2/3", 0.0626], ["Se", "1b", "1/3", "2/3", 0.9374], ["S", "1b", "1/3", "2/3", 0.4575], ["S", "1b", "1/3", "2/3", 0.5716]], "relaxed_in": "r²SCAN+rVV10", "before_relaxation": {"source": "a calculated one from the Alexandria database", "space_group": "P3m1", "cell": {"a": 3.344, "c": 31.75}, "sites": [["W", "1a", 0, 0, 0], ["W", "1b", "1/3", "2/3", 0.2402], ["Mo", "1a", 0, 0, 0.4701], ["Mo", "1b", "1/3", "2/3", 0.7686], ["Te", "1a", 0, 0, 0.18], ["Te", "1a", 0, 0, 0.3003], ["Se", "1a", 0, 0, 0.7161], ["Se", "1a", 0, 0, 0.821], ["Se", "1b", "1/3", "2/3", 0.0527], ["Se", "1b", "1/3", "2/3", 0.9473], ["S", "1b", "1/3", "2/3", 0.4223], ["S", "1b", "1/3", "2/3", 0.5178]]}}, "notes_on_the_results": {"notes": ["The states at the Fermi level are averaged over about 0.1 eV. Its bands overlap so little that this average may be what gives it most of them, so they and the Sommerfeld coefficient are only rough.", "The crystal's relaxation moved far from the starting structure.", "Through its 6 Se, W1 shares edges with 6 W. Through its 6 Te, W2 shares edges with 6 W. Through its 6 S, Mo1 shares edges with 6 Mo. Through its 6 Se, Mo2 shares edges with 6 Mo.", "The strongest bonds, judged by their lengths, form layers, and the shortest contact between those is Se–S at 3.69 Å.", "The formation energy is relative to bcc W, bcc Mo, trigonal Te, trigonal Se and orthorhombic S₈.", "Another structure of this formula, one from the Materials Project in space group P3m1 too but with its atoms arranged differently, lies 34 meV per atom below the crystal. That structure has a formation energy of −0.602 eV per atom and 21.1 Å³ per atom, and is listed with 12 atoms in its primitive cell. On its own mesh of k-points, that structure's gap is zero in r²SCAN+rVV10.", "No lower state came from starting with parallel spins.", "It has no gap, as the valence and conduction bands overlap, by at least 0.04 eV.", "With spin–orbit coupling it has no gap, as the valence and conduction bands touch. Without it there is none, as they overlap by at least 0.04 eV.", "Its bands, in r²SCAN+rVV10, touch or overlap only slightly, and that functional can close a real gap."]}, "run_times": {"relaxation_and_ground_state": ["The learned potential PET-MAD, first guess at the structure, which DFT may not use (12 atoms): 27 s on 4 vCPUs (Intel Xeon).", "Our DFT code, r²SCAN+rVV10 single point, 2 runs (12 atoms): 12 s (144 k-points, light settings) and 20 s (49 k-points, spin-polarised) on 4 vCPUs (AMD EPYC).", "Our DFT code, r²SCAN+rVV10 single point, 2 runs (12 atoms, 144 k-points, spin-polarised, light settings): 10 to 12 s each on 16 vCPUs (AMD EPYC).", "Our DFT code, r²SCAN+rVV10 relaxation, 3 runs (12 atoms): from 19 s (225 k-points, 6 steps) to 30 s (81 k-points, 10 steps) on 16 vCPUs (AMD EPYC), summing to 68 s.", "Our DFT code, r²SCAN+rVV10 single point with band energies, 3 runs (12 atoms, 225 k-points): from 14 s (bands at 39 k-points) to 57 s (bands at 387 k-points) on 16 vCPUs (AMD EPYC), summing to 90 s.", "Our DFT code, r²SCAN+rVV10 single point with band energies (12 atoms, 225 k-points, bands at 11 k-points): 27 s on 4 vCPUs (AMD EPYC).", "Our DFT code, r²SCAN+rVV10 single point with density of states (12 atoms, 144 k-points, 1,152-point k-mesh for the density of states): 17 s on 16 vCPUs (AMD EPYC).", "Our DFT code, r²SCAN+rVV10+SOC single point with density of states (12 atoms, 144 k-points, 1,152-point k-mesh for the density of states): 3.7 min on 16 vCPUs (AMD EPYC).", "Our DFT code, r²SCAN+rVV10+SOC single point with band energies (12 atoms, 144 k-points, bands at 10 k-points): 20 s on 16 vCPUs (AMD EPYC).", "Together these used 2.0 vCPU-hours."]}}